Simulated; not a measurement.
{"formula": "Na2BaBiH", "space_group": "P4/mmm", "property": "spin–orbit splittings at the band edges", "method": {"name": "r²SCAN with spin–orbit coupling", "program": "dft", "known_error": "In our tests on 11 semiconductors with no atom heavier than tellurium, r²SCAN's split-off energies were typically 5% under the measured ones (in Carrier and Wei, arXiv:cond-mat/0403409), while its gaps are usually too narrow, and its spin splittings have had only one test against measurement (Sakano et al., arXiv:1205.3005)."}, "notes": ["The bands, and so the gap, were made self-consistent with spin–orbit coupling, with no atom moved.", "The remaining notes are on the crystal's structure and ground state.", "Without spin–orbit coupling, the gap in r²SCAN+rVV10 of a compound of Pb, Bi or Po can be far wider than the real one, as it is in PbTe and Bi₂Te₃."], "structure": {"cell": {"a": 5.025, "c": 5.396}, "sites": [["Na", "2e", 0, 0.5, 0.5], ["Ba", "1a", 0, 0, 0], ["Bi", "1c", 0.5, 0.5, 0], ["H", "1b", 0, 0, 0.5]], "relaxed_in": "r²SCAN+rVV10", "starting_structure": "a calculated one from the Alexandria database"}, "values": {"r²SCAN_gap_without_the_coupling_eV": 0.1, "r²SCAN_gap_with_the_coupling_eV": 0.0}, "ground_state": {"method": "r²SCAN+rVV10", "program": "dft", "energy_above_hull_meV_per_atom": 67, "magnetic_order": "none"}, "notes_on_the_results": {"notes": ["With the coupling any gap is under 0.05 eV in this functional, so there are no band edges to tell of.", "The remaining notes are on the crystal's structure and ground state.", "Spin–orbit coupling takes the ground state's density of states at the Fermi level from 0.00 to 0.06 per eV per atom."]}, "run_times": {"this_property": ["r²SCAN single point, 2 runs (5 atoms): 5 s (5×5×5 k-mesh) and 9 s (288 k-points) on 4 vCPUs (Intel Xeon).", "r²SCAN single point with band energies, 2 runs (5 atoms, 144 k-points): 7 s (bands at 19 k-points) and 10 s (bands at 108 k-points) on 4 vCPUs (Intel Xeon).", "r²SCAN+SOC single point with band energies (5 atoms, 108 k-points, with a search for the band edges over many further k-points): 9 s on 16 vCPUs (Intel Xeon).", "Together these used 4.5 vCPU-minutes."]}}